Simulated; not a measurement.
{"formula": "MgCu5Zn7", "space_group": "Imm2", "property": "relaxed structure and formation energy", "method": {"name": "r²SCAN", "program": "dft", "known_error": "On alloys and other crystals with few anions or none in our tests, it missed measured formation enthalpies by 0.05 eV per atom and volumes by 1.5% on average. Its competing phases and elements may have used any of our builds. Put on one zero, their energies agreed within 0.13 meV per atom in nine of ten, but about one magnetic run in fifty ended in another state."}, "notes": ["A learned potential took the relaxation's first steps, and DFT finished it. No distortion of lower symmetry was looked for, except any that an order of spins or orbitals brings, so the crystal may be unstable against one.", "The hull is built from a list of measured and predicted phases of these elements, in the same method. Most of those were relaxed by a learned potential and then loosely by DFT, which in a few left the potential's cell as it was.", "In our tests the cohesive energies of 22 transition metals missed by 0.4 eV per atom on average, and a compound carries its elements' errors in proportion.", "The states at the Fermi level are averaged over about 0.1 eV.", "A label such as Cu1 counts that element's sites, in the structure's order.", "The formation energy is relative to hcp Mg, fcc Cu and hcp Zn.", "Our list of phases has no other structure of this formula, so none was compared."], "structure": {"cell": {"a": 4.921, "b": 8.515, "c": 8.464}, "sites": [["Mg", "2a", 0, 0, 0], ["Cu", "2b", 0, 0.5, 0.2862], ["Cu", "8e", 0.2488, 0.25, 0.7598], ["Zn", "2a", 0, 0, 0.351], ["Zn", "2a", 0, 0, 0.6652], ["Zn", "2b", 0, 0.5, 0.7288], ["Zn", "4d", 0, 0.2944, 0.5066], ["Zn", "4d", 0, 0.3455, 0.0139]], "relaxed_in": "r²SCAN", "before_relaxation": {"source": "a calculated one from the Alexandria database", "space_group": "Imm2", "cell": {"a": 4.969, "b": 8.638, "c": 8.65}, "sites": [["Mg", "2a", 0, 0, 0], ["Cu", "2b", 0, 0.5, 0.2874], ["Cu", "8e", 0.2486, 0.2497, 0.7619], ["Zn", "2a", 0, 0, 0.3516], ["Zn", "2a", 0, 0, 0.6669], ["Zn", "2b", 0, 0.5, 0.7315], ["Zn", "4d", 0, 0.2949, 0.5085], ["Zn", "4d", 0, 0.3436, 0.0161]]}}, "values": {"formation_energy_eV_per_atom": -0.117, "energy_above_hull_meV_per_atom": 26, "cohesive_energy_eV_per_atom": 2.54, "band_gap_eV": 0.0, "states_at_fermi_level_per_eV_per_atom": 0.21, "unenhanced_sommerfeld_coefficient_mJ_per_K2_per_mol_of_atoms": 0.48, "density_g_per_cm3": 7.49, "volume_Å3_per_atom": 13.64, "magnetic_order": "none", "dimensions_of_bonding": 3, "is_polar": true, "nearest_neighbours_Å": {"Cu–Cu": 2.45, "Cu–Zn": 2.46, "Mg–Zn": 2.83}, "neighbours": {"Mg": "10 Zn at 2.83 to 3.13 Å and 10 Cu (2 at 3.05, 4 at 3.19 and 4 at 3.30 Å)", "Cu1": "4 Cu at 2.47 Å, 6 Zn (2 at 2.56, 2 at 2.65 and 2 at 2.67 Å) and 2 Mg at 3.05 Å [distorted icosahedron]", "Cu2": "3 Cu (1 at 2.45 and 2 at 2.47 Å), 7 Zn at 2.46 to 2.61 Å and 2 Mg at 3.19 and 3.30 Å [distorted icosahedron]", "Zn1": "4 Cu at 2.58 Å, 9 Zn at 2.66 to 3.11 Å and 1 Mg at 2.97 Å", "Zn2": "6 Cu (4 at 2.58 and 2 at 2.67 Å), 7 Zn (1 at 2.66, 2 at 2.84 and 4 at 3.07 Å) and 1 Mg at 2.83 Å", "Zn3": "4 Cu at 2.47 Å, 6 Zn (2 at 2.57, 2 at 2.67 and 2 at 2.75 Å) and 2 Mg at 3.13 Å [distorted icosahedron]", "Zn4": "5 Cu (2 at 2.46, 2 at 2.50 and 1 at 2.56 Å), 5 Zn at 2.57 to 2.84 Å and 2 Mg at 3.02 Å [distorted icosahedron]", "Zn5": "5 Cu (2 at 2.55, 2 at 2.61 and 1 at 2.65 Å), 8 Zn at 2.63 to 3.11 Å and 1 Mg at 2.94 Å"}, "lowest_mixture_of_other_formulas": [{"formula": "Cu5Zn8", "space_group": "I-43m", "share_of_atoms": 0.737, "formation_energy_eV_per_atom": -0.126, "structure_is_from": "the Materials Project"}, {"formula": "MgCuZn", "space_group": "Imma", "share_of_atoms": 0.231, "formation_energy_eV_per_atom": -0.208, "structure_is_from": "the Materials Project"}, {"formula": "Cu3Zn", "space_group": "Pm-3m", "share_of_atoms": 0.032, "formation_energy_eV_per_atom": -0.076, "structure_is_by_analogy": true}], "energy_above_that_mixture_meV_per_atom": 26}, "notes_on_the_results": {"notes": ["The relaxed crystal is itself among the listed phases, one from Alexandria.", "No lower state came from starting with parallel spins."]}, "run_times": {"relaxation_and_ground_state": ["The learned potential PET-MAD, first guess at the structure, which DFT may not use (13 atoms): 11 s on 4 vCPUs (AMD EPYC).", "r²SCAN single point, 4 runs (13 atoms): from 17 s (48 k-points, spin-polarised) to 33 s (180 k-points, spin-polarised, light settings) on 4 vCPUs (AMD EPYC), summing to 98 s.", "r²SCAN single point (13 atoms, 500 k-points): 17 s on 16 vCPUs (AMD EPYC).", "r²SCAN relaxation, 2 runs (13 atoms, 4 steps): 19 s (256 k-points) and 22 s (500 k-points) on 16 vCPUs (AMD EPYC).", "r²SCAN single point with band energies (13 atoms, 256 k-points, bands at 228 k-points): 25 s on 16 vCPUs (AMD EPYC).", "Together these used 29 vCPU-minutes."]}}